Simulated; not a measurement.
{"formula": "DyNiSb", "space_group": "F-43m", "property": "effective masses", "method": {"name": "r²SCAN without spin–orbit coupling or phonons, as the bare bands' conductivity masses, averaged over each edge's carriers at 300 K", "program": "Our DFT code and BoltzTraP2 26.3.1", "known_error": "We have no test on the edges of a gap that may lie between d levels, whose masses depend strongly on the functional."}, "notes": ["The distance to the next band is the least at one k-point, among the states within 0.1 eV of the edge.", "Spin–orbit coupling on its heavy atoms can change the masses markedly.", "Real 4f levels, which are left out, can lie within the gap, and then take the place of a band edge.", "Spin–orbit coupling splits a degenerate valence top, and in our tests on nine cubic crystals made the holes' density-of-states mass 1.8 times lighter.", "The remaining notes are on the crystal's structure and ground state.", "Dy is calculated as trivalent, with its 4f electrons held in the core, so their moment and levels are left out. Its PAW file is pslibrary's, regenerated with an added f projector that was set by agreement with VASP.", "The ground state's values with spin–orbit coupling are our DFT code's without it, plus the changes that VASP finds in r²SCAN, since our DFT code can't add it with our PAW files that hold 4f electrons in the core."], "caution": "The crystal's structure or ground state is in some doubt; see the notes after the results.", "structure": {"cell": {"a": 6.309}, "sites": [["Dy", "4a", 0, 0, 0], ["Ni", "4c", 0.25, 0.25, 0.25], ["Sb", "4b", 0.5, 0.5, 0.5]], "relaxed_in": "r²SCAN", "starting_structure": "a measured one from the Crystallography Open Database"}, "values": {"electron_mass_mₑ": 0.66, "electron_density_of_states_mass_mₑ": 2.8, "effective_density_of_conduction_states_at_300_K_per_cm3": 1.2e+20, "conduction_bottom_at": "X", "distance_to_the_next_conduction_band_eV": 2.31, "hole_mass_mₑ": 0.32, "hole_density_of_states_mass_mₑ": 1.0, "effective_density_of_valence_states_at_300_K_per_cm3": 2.5e+19, "valence_top_at": "Γ", "distance_to_the_next_valence_band_eV": 0.0}, "ground_state": {"method": "r²SCAN", "program": "our DFT code", "energy_above_hull_meV_per_atom": 0, "magnetic_order_without_4f_moments": "none"}, "notes_on_the_results": {"notes": ["Three bands meet at the valence top.", "The remaining notes are on the crystal's structure and ground state.", "Learned potentials relaxed some other structures of this formula and put them higher, and DFT didn't calculate them, so one may still be lower.", "Without spin–orbit coupling, a narrow gap in r²SCAN of a compound of Sb, Te, Hg or Tl can be too wide as well as too narrow."]}, "run_times": {"this_property": ["Our DFT code, r²SCAN single point with band energies, 7 runs (3 atoms, 7×7×7 k-mesh): from 5 s (bands at 207 k-points) to 10 s (bands at 320 k-points) on 4 vCPUs (AMD EPYC), summing to 48 s.", "BoltzTraP2, band interpolation and Boltzmann transport (3 atoms, 4 bands, 557 irreducible k-points): 30 s on 4 vCPUs (AMD EPYC).", "Together these used 5.2 vCPU-minutes."]}}